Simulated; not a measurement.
{"formula": "Rb2MgPaSe4", "space_group": "P2/m", "property": "electric field gradients and quadrupole couplings", "method": {"name": "r²SCAN+rVV10", "program": "dft", "known_error": "In our tests on 74 crystals, none a known magnet or with a U, 83 quadrupole couplings lay typically 10% from the measured ones, but small ones can be far off, and in four salts with nearly degenerate d orbitals Fe's Mössbauer splittings were mostly 1.6 to 3 times too large."}, "notes": ["The gradients are for atoms at rest. Vzz is the tensor's principal value of largest size. A coupling is the size of eQVzz/h, for the isotope's tabulated quadrupole moment Q (Stone, IAEA, INDC(NDS)-0833, 2021). A site's number counts its element's sites in the structure's order.", "Spin–orbit coupling is left out, which can move the gradients at and beside Pa. In our tests it moved some heavy elements' by next to nothing, and Bi's in Bi₂Se₃ by over half.", "The gradients are those of the magnetic state, whose order, uneven filling of the orbitals or slight distortion can give a site a gradient or an asymmetry that the structure's symmetry forbids. Where it makes a site's atoms differ, the largest is given. An NQR line leaves out the hyperfine field of that order, which would split it.", "The remaining notes are on the crystal's structure and ground state.", "Few compounds of Pa have been made, so a missing competing phase is likelier than usual.", "A partly filled 5f shell has several states in r²SCAN, and a calculation can end in one that is up to 0.1 eV per atom above the lowest, with another gap and another ranking of the magnetic orders.", "r²SCAN puts the filled 5f levels of protactinium too high and the empty ones too low, so the real gap may be much wider than r²SCAN's.", "With spin–orbit coupling a gap in r²SCAN+rVV10 is usually too narrow, so it needn't be nearer the real one than the gap without.", "r²SCAN+rVV10 can choose the wrong magnetic order, or give one to a crystal that really has none."], "caution": "Some of these results are doubtful; see the notes after them.", "structure": {"cell": {"a": 7.122, "b": 4.227, "c": 8.269, "beta": 107.45}, "sites": [["Rb", "1a", 0, 0, 0], ["Rb", "1e", 0.5, 0.5, 0], ["Mg", "1f", 0, 0.5, 0.5], ["Pa", "1g", 0.5, 0, 0.5], ["Se", "2m", 0.2262, 0, 0.6892], ["Se", "2n", 0.2637, 0.5, 0.3008]], "relaxed_in": "r²SCAN+rVV10", "starting_structure": "a calculated one from the Alexandria database"}, "values": {"sites": {"Rb1": {"Vzz_1e21_V_per_m2": -6.15, "asymmetry": 0.06, "isotope": "87Rb", "quadrupole_coupling_size_MHz": 19.8, "highest_NQR_line_MHz": 9.92}, "Rb2": {"Vzz_1e21_V_per_m2": -5.98, "asymmetry": 0.19, "isotope": "87Rb", "quadrupole_coupling_size_MHz": 19.3, "highest_NQR_line_MHz": 9.71}, "Mg": {"Vzz_1e21_V_per_m2": 0.39, "asymmetry": 0.93, "Vzz_axis": "towards a neighbouring Se", "isotope": "25Mg", "quadrupole_coupling_size_MHz": 1.86, "highest_NQR_line_MHz": 0.499}, "Pa": {"Vzz_1e21_V_per_m2": null}, "Se1": {"Vzz_1e21_V_per_m2": -5.4, "asymmetry": 0.52}, "Se2": {"Vzz_1e21_V_per_m2": 1.74, "asymmetry": 0.26}}}, "ground_state": {"method": "r²SCAN+rVV10", "program": "dft", "energy_above_hull_meV_per_atom": 25, "magnetic_order": "antiferromagnetic"}, "notes_on_the_results": {"notes": ["In 10²¹ V/m², Vzz comes out as −13.2 (asymmetry 0.87) at Pa. That isn't given as a value, since the f shell may be partly filled, and this calculation can't be relied on for which of its orbitals are filled.", "Where the asymmetry is near 1, Vzz's sign and axis say little.", "The remaining notes are on the crystal's structure and ground state.", "The ground state's moments on protactinium are the spins alone, without the orbital moments that spin–orbit coupling brings. The real moments on protactinium, and their order, may be quite different, or they may vanish.", "The ground state's band edges weren't searched for again with spin–orbit coupling, so its gap with that may be too wide."]}, "run_times": {"this_property": ["r²SCAN+rVV10 single point with electric field gradients (32 atoms, 48 k-points, spin-polarised): 4.7 min on 16 vCPUs (Intel Xeon)."]}}